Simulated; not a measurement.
{"material": "amorphous C₆₆H₃₄ at 1.743 g/cm³", "nominal_atomic_percent": {"C": 66.0, "H": 34.0}, "how_its_cells_were_made": "Learned potentials (NEPs) cooled 6 melts of about 130 atoms (starting temperature 4000 K) at 35 to 140 K/ps, at the stated density. Of several coolings of each, the amorphous one of lowest energy was annealed by the learned potential PET-MAD. The amorphous ones were 6 from NEP89. VASP, in r²SCAN+rVV10 without spin, then relaxed each glass's atoms at 0 K. Springs hindered gas molecules from forming while it was hot. The density is an input. So fast a quench leaves far more dangling bonds than a real film has, and the composition may really crystallise or unmix.", "remarks": ["Some of these results are doubtful; see the notes after them."], "cell": "Number 4 of 6. One cell's values scatter about the glass's.", "atoms_in_the_cell": {"C": 86, "H": 44}, "structure": {"method": "A learned potential's quench, last relaxed in r²SCAN+rVV10 by our DFT code.", "cubic_cell_side_angstrom": 10.087, "positions_angstrom": {"C": [[0.37, 9.53, 5.47], [6.97, 0.5, 9.91], [6.75, 3.78, 9.57], [1.94, 9.53, 10.01], [3.26, 6.47, 6.98], [8.83, 1.25, 8.57], [7.45, 6.9, 4.24], [0.9, 1.9, 7.36], [1.23, 2.76, 8.54], [5.38, 0.61, 2.63], [5.35, 1.34, 1.45], [9.78, 8.33, 2.56], [7.73, 0.81, 0.94], [0.74, 3.57, 0.73], [5.9, 3.29, 2.78], [2.87, 1.89, 4.9], [7.34, 2.11, 6.01], [2.21, 5.25, 1.77], [1.82, 4.47, 0.65], [5.46, 0.63, 0.09], [2.56, 7.78, 7.2], [9.38, 1.89, 9.71], [4.21, 5.99, 8.12], [0.94, 9.52, 6.91], [5.07, 7.01, 10.04], [9.11, 2.51, 2.01], [3.83, 6.34, 0.34], [9.22, 7.1, 2.4], [2.51, 1.8, 3.46], [1.84, 0.69, 6.98], [9.66, 10.02, 6.71], [9.24, 6.44, 1.06], [0.57, 9.03, 1.69], [1.34, 0.04, 2.1], [3.64, 2.96, 5.54], [7.61, 0.55, 8.62], [9.53, 1.41, 7.21], [8.59, 6.36, 3.5], [0.41, 2.76, 9.69], [6.01, 7.51, 0.93], [1.24, 0.28, 4.67], [5.51, 3.65, 0.37], [7.23, 9.85, 7.26], [5.3, 6.88, 8.72], [6.86, 0.74, 6.08], [5.82, 1.14, 3.89], [0.07, 5.89, 7.45], [4.03, 6.26, 5.67], [8.58, 9.15, 7.12], [1.55, 0.63, 3.36], [4.68, 8.72, 3.9], [5.89, 8.86, 4.84], [1.99, 5.69, 4.27], [5.63, 8.43, 1.76], [2.15, 0.96, 5.55], [10.02, 3.55, 1.93], [5.37, 6.63, 5.67], [5.48, 8.16, 6.12], [9.31, 3.36, 5.54], [0.06, 7.24, 7.45], [8.84, 7.9, 7.65], [8.82, 1.67, 0.9], [6.28, 8.64, 7.28], [3.23, 6.19, 1.59], [0.18, 4.57, 2.96], [6.5, 7.57, 8.16], [2.25, 3.66, 8.47], [3.34, 5.71, 4.53], [6.13, 0.27, 5.01], [5.59, 2.73, 1.55], [8.72, 2.39, 6.36], [6.11, 2.54, 3.97], [2.26, 0.41, 0.98], [7.14, 8.22, 4.26], [6.43, 5.9, 4.81], [1.44, 5.18, 3.01], [0.97, 8.69, 0.33], [1.25, 8.11, 7.26], [2.48, 4.6, 9.49], [3.41, 5.62, 9.33], [6.7, 3.07, 5.15], [8.58, 4.35, 4.88], [9.11, 5.08, 3.8], [7.16, 4.56, 5.38], [7.81, 7.2, 8.34], [5.14, 9.28, 2.61]], "H": [[3.29, 0.28, 1.31], [7.78, 8.9, 3.72], [7.2, 4.68, 6.47], [6.94, 2.89, 8.97], [2.49, 9.45, 9.09], [4.66, 3.35, 9.83], [7.64, 3.99, 0.07], [2.71, 0.62, 7.63], [7.02, 7.12, 0.96], [1.97, 2.71, 3.18], [7.34, 0.63, 1.92], [6.14, 4.34, 2.77], [2.94, 3.7, 5.92], [3.21, 8.64, 7.2], [4.9, 9.78, 0.06], [9.24, 5.33, 7.57], [5.28, 4.63, 0.76], [4.44, 8.47, 6.23], [8.54, 2.35, 2.92], [4.72, 5.1, 7.72], [5.06, 1.26, 9.39], [6.6, 4.61, 8.88], [10.07, 8.58, 5.13], [8.59, 5.57, 1.03], [5.87, 5.58, 3.93], [4.27, 3.49, 4.84], [1.07, 2.58, 6.54], [4.26, 2.6, 6.37], [4.4, 7.69, 3.78], [2.89, 3.68, 7.61], [8.88, 7.16, 0.33], [0.95, 5.29, 7.34], [2.19, 1.46, 0.67], [9.69, 8.79, 3.52], [3.53, 6.83, 2.4], [1.27, 5.94, 5.04], [8.04, 6.29, 8.87], [2.5, 5.69, 6.93], [0.28, 3.34, 5.32], [3.37, 1.75, 2.8], [3.98, 5.37, 3.73], [3.83, 9.28, 4.3], [0.14, 6.13, 0.72], [0.61, 7.87, 9.83]]}}, "density": {"method": "It's an input.", "g_per_cm3": 1.74}, "pressure": {"method": "The static pressure at that density, in r²SCAN+rVV10 by our DFT code.", "known_error": "It was within 1.5 GPa of VASP's in 19 films. It depends on the quench, and isn't a prediction of a deposited film's stress.", "gpa": 1.0}, "thermal_conductivity": {"method": "Calculated by the harmonic theory of Allen and Feldman, in r²SCAN+rVV10 without spin, by our plane-wave PAW DFT code. That relaxed the cell's atoms again at its volume, to 0.003 eV/Å, and found its force constants by perturbation theory, at 500 eV and the k-point (¼, ¼, ¼). They were interpolated to 4×4×4 wavevectors. The long-ranged forces of the Born charges are left out in this cell, where the filled and empty levels at that k-point, which may be a defect's, lie within 0.5 eV, and the levels there are smeared by 0.05 eV. A mode's diffusivity sums its couplings to the others by the heat flux, and we gave that sum's delta function a Gaussian's standard deviation of 2.5 meV, which is four spacings of the lower half of the modes. The modes have Bose–Einstein statistics, and the structure is frozen at every temperature. Anharmonicity, the long free paths of sound waves, any electrons' heat and a film's interfaces are left out.", "known_error": "It failed its check, and can read far too low. For 17 films of silicon nitride, silicon and carbon at room temperature, it gave a median 0.7 of the measured value, and 0.4 to 1.0 for eight in ten. It told them apart no better than one constant does. Hydrogenated silicon came out at a third of the measured value, and a bulk diamond-like carbon at under a tenth. Three carbon films read 0.8 to 1.5 at room temperature, and 0.4 to 0.9 at 100 K.", "at_300_k_w_per_m_k": 0.892, "along_x_y_and_z_at_300_k_w_per_m_k": [0.852, 0.902, 0.922], "by_temperature_w_per_m_k": {"100 K": 0.31, "150 K": 0.485, "200 K": 0.643, "250 K": 0.779, "300 K": 0.892, "400 K": 1.06, "500 K": 1.18, "600 K": 1.26}}, "notes_on_the_results": {"remarks": ["The cells together hold free molecules, which a real film might lose: 1 C3H8."]}, "run_times": ["r²SCAN+rVV10 relaxation, perturbation theory and Allen–Feldman sums in our DFT code (130 atoms): 600 s on 16 vCPUs (AMD EPYC)."]}